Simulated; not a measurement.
{"material": "amorphous SiO₂/largely crystalline HfO₂ with an oxide layer of 75% Ta and 25% Sc", "family": "dipole layers between amorphous silica and largely crystalline hafnia", "design": {"dopant": "Sc", "codopant": "Ta", "share": 75}, "added_cations_1e14_per_cm2": {"Sc": 1.81, "Ta": 5.44}, "method": "Learned potentials made this structure. NEP89 quenched the two films, and PET-MAD relaxed them, and then, with every mass set to 25 u, melted the middle of the stack at 5000 K, held it at 3200 K for 4.5 ps, cooled it to 1400 K in 9 ps and then to 100 K, and relaxed it. r²SCAN at 500 eV (PAW, Γ point, dipole correction) then relaxed it for up to 12 steps, towards 0.12 eV/Å. Atoms tagged 0 stayed where the potentials put them, and those tagged 2 moved as one body. The undoped stacks' and crystalline oxides' values were calculated beforehand in the DFT code, with the same PAW files. A threshold shift is the vacuum step of a blank, which is the same stack with a layer of HfO₂, less this stack's.", "check_against_measurements": "This method missed its check: for six elements, differences between mean shifts were 0.32 V off, where 0.25 was allowed and predicting no change gives 0.44. That supports a large change's direction, and not its size. The other quantities are unchecked. Measured with Sc alone, in other stacks: −0.05 V for a whole film of its oxide, with fixed charge taken out (Adachi et al., ECS Transactions 11(4), 157, 2007).", "limits": "There is no silicon channel, gate metal or fixed charge, and the layer was put at the interface by hand. The potentials have no explicit long-range electrostatics. PET-MAD's energies favour large dipoles more than r²SCAN's do, so it probably exaggerates differences between layers. The slab's free faces can set its gap. The melt's height is fixed by an assumed volume for each oxide, which the added thickness mostly repeats.", "note": "This is one small glass. Its step scatters from glass to glass by 0.6 to 1.2 V, depending on the layer, so only the mean of many is a prediction. A state's shares are as the DFT code divides it among the atoms, and another division would give other shares.", "zero_of_the_shifts": "The blank only adds HfO₂ to HfO₂, which should shift nothing, yet its vacuum step lies 0.26 ± 0.05 V from that of the stack with no layer, for an unknown cause. So the zero of these shifts is unsure by about that much, and those from the blank were mostly more negative than the measured ones. This layer's mean shift is negative from the blank and positive from the stack with no layer, so the calculation doesn't show which way it moves a threshold.", "threshold_shift_of_all_cells_V": {"mean": -0.075, "standard_error": 0.071, "cells": 124, "mean_from_the_stack_with_no_layer": 0.193}, "r2SCAN": {"vacuum_step_hafnia_less_silica_eV": -1.567, "slab_gap_eV": 3.869, "highest_filled_state_shares": {"O": 0.94, "Si": 0.0, "Hf": 0.05, "Sc": 0.0, "Ta": 0.01}, "lowest_empty_state_shares": {"O": 0.41, "Si": 0.0, "Hf": 0.57, "Sc": 0.0, "Ta": 0.02}, "threshold_shift_V": -0.107, "largest_force_left_eV_per_angstrom": 0.109, "dopants": {"Sc": {"effective_coordination_number": 4.87, "oxygen_bond_angstrom": 2.048, "share_of_its_oxygens_on_Si": 0.18, "share_of_its_oxygens_on_Hf": 0.45}, "Ta": {"effective_coordination_number": 5.35, "oxygen_bond_angstrom": 1.954, "share_of_its_oxygens_on_Si": 0.29, "share_of_its_oxygens_on_Hf": 0.54}}, "Si_O_Si_bridges": 42, "oxygens_on_one_Si": 12, "O_O_bonds": 0}, "structure_from_the_learned_potentials": {"cell_angstrom": [10.5, 10.5, 30.0], "elements": "O O O Si O O O Si Si Si O O O O Si O O O O O O O O O O Si Si O O O Si Si O Si O O Si O O O Si Si Si O Si O O Si O O O O O O O O Si O Si O O Si Si O Si O Si Si O Si O O O Hf O O Hf O O Hf O O O Hf O O Hf Hf Hf O O Hf Hf O O O Hf Hf O O O O O O O Hf O Hf Hf Hf O O O O O O O Hf O O Hf O O Hf O Hf O O O Hf Hf O Hf O O O O O O O O Hf Hf O Sc O O O O O O O Ta Ta O O Sc O O O O O Ta O Ta O O O Ta Ta", "tags": "10011101101011011000001010011010111000100000101001110010001011000011011122122111111212222111221121222212211112121222111122112111111121211222212111111111111111111111111111", "positions_angstrom": [[4.9, 0.053, 14.674], [8.244, 7.063, 5.345], [1.873, 1.411, 7.164], [5.46, 4.695, 11.644], [0.035, 4.389, 18.475], [2.1, 6.568, 10.471], [1.326, 9.439, 7.433], [8.948, 8.139, 12.474], [9.572, 2.514, 9.798], [7.905, 9.722, 8.64], [2.205, 2.551, 16.776], [9.821, 8.393, 6.623], [10.142, 7.331, 11.703], [5.497, 6.237, 16.935], [4.308, 3.884, 6.554], [3.767, 10.149, 12.314], [7.588, 6.079, 9.497], [9.495, 9.501, 8.97], [7.973, 9.884, 5.43], [5.726, 4.216, 5.83], [7.394, 2.097, 5.697], [3.8, 10.243, 7.658], [2.073, 1.2, 11.342], [7.485, 3.846, 7.747], [7.594, 7.489, 11.839], [7.238, 3.66, 6.134], [0.405, 1.994, 6.914], [2.558, 3.687, 10.229], [7.081, 4.832, 11.877], [1.698, 5.361, 7.9], [4.278, 7.144, 17.478], [2.68, 9.256, 8.281], [5.149, 3.52, 10.578], [3.486, 10.48, 13.864], [8.539, 1.473, 10.493], [7.784, 0.582, 7.76], [1.443, 4.853, 6.37], [3.001, 4.612, 5.859], [2.82, 1.435, 14.253], [8.394, 4.509, 5.355], [8.338, 4.94, 8.605], [3.43, 1.327, 7.554], [1.965, 6.646, 8.839], [0.536, 7.417, 8.896], [7.81, 0.256, 11.316], [4.382, 4.26, 8.157], [9.069, 4.037, 9.682], [0.031, 8.687, 8.026], [7.431, 8.528, 7.602], [2.71, 9.738, 9.792], [5.367, 6.199, 10.968], [2.445, 9.398, 14.48], [0.649, 3.451, 6.277], [0.347, 5.81, 5.566], [7.138, 9.897, 10.061], [4.195, 2.248, 6.466], [9.213, 5.822, 5.882], [9.158, 5.789, 7.508], [7.029, 6.257, 11.004], [9.852, 1.128, 6.033], [3.456, 7.554, 16.174], [2.49, 10.151, 11.3], [8.248, 0.815, 6.206], [3.086, 7.684, 8.221], [8.273, 8.459, 6.187], [10.147, 2.132, 8.309], [1.285, 7.371, 11.688], [3.978, 3.41, 9.486], [3.798, 1.894, 9.026], [1.706, 2.769, 11.278], [1.82, 6.658, 13.005], [8.825, 9.738, 12.099], [9.316, 1.02, 22.379], [5.392, 9.857, 23.08], [7.472, 3.653, 17.147], [4.118, 2.714, 24.277], [5.591, 6.178, 22.767], [5.226, 9.437, 20.961], [9.647, 7.953, 21.896], [1.343, 2.795, 18.498], [4.82, 8.44, 18.348], [10.233, 5.843, 20.658], [6.773, 0.869, 12.459], [3.012, 7.74, 24.024], [2.336, 4.254, 19.52], [1.224, 4.39, 22.584], [5.485, 2.644, 22.737], [7.946, 0.978, 23.915], [0.554, 6.387, 22.567], [9.917, 7.224, 18.449], [7.87, 2.556, 19.718], [9.104, 0.876, 19.734], [2.772, 4.393, 23.887], [3.572, 9.695, 24.472], [9.142, 3.85, 22.135], [8.152, 9.431, 19.864], [0.153, 2.588, 22.844], [4.236, 0.651, 20.322], [6.191, 8.126, 23.569], [7.04, 5.965, 24.264], [3.978, 4.298, 22.242], [6.506, 4.363, 22.36], [2.489, 1.342, 19.428], [8.906, 9.499, 23.878], [1.317, 8.335, 23.114], [1.155, 6.241, 19.061], [9.632, 2.422, 15.96], [6.828, 9.383, 18.341], [9.302, 4.025, 20.134], [8.167, 7.599, 23.439], [4.999, 2.558, 20.641], [9.314, 2.647, 24.397], [0.109, 10.024, 20.363], [1.641, 2.723, 24.449], [1.742, 6.149, 24.328], [1.296, 0.732, 22.909], [4.846, 2.673, 14.906], [8.656, 7.306, 20.087], [7.139, 7.375, 18.627], [5.011, 6.152, 20.696], [10.403, 9.828, 22.316], [4.045, 7.768, 22.366], [5.759, 0.53, 19.008], [3.839, 1.476, 16.401], [6.329, 0.034, 24.655], [4.232, 4.396, 20.105], [7.39, 6.938, 21.716], [2.703, 10.3, 17.023], [7.979, 5.374, 19.51], [3.872, 7.837, 20.317], [1.526, 10.094, 18.872], [2.816, 9.588, 20.3], [8.078, 4.291, 23.762], [7.988, 0.774, 18.016], [6.609, 0.916, 22.35], [1.996, 6.916, 20.77], [9.812, 4.797, 14.416], [6.839, 2.73, 24.245], [9.47, 6.024, 23.775], [3.995, 0.918, 22.401], [4.197, 6.006, 24.286], [9.278, 7.68, 16.058], [2.871, 1.114, 24.048], [4.447, 2.439, 18.044], [1.095, 5.626, 14.404], [7.996, 0.438, 14.846], [5.808, 4.264, 18.762], [6.079, 1.37, 16.512], [2.662, 4.632, 15.128], [0.177, 2.739, 10.922], [7.973, 9.033, 16.73], [8.291, 5.829, 16.383], [6.361, 2.29, 18.209], [8.628, 3.847, 15.463], [0.774, 7.033, 15.828], [1.899, 3.463, 12.726], [9.236, 0.462, 16.437], [1.736, 8.204, 18.148], [0.046, 0.989, 18.223], [7.378, 3.05, 14.327], [0.018, 2.387, 20.436], [0.059, 9.425, 16.25], [1.893, 8.662, 16.131], [1.494, 8.996, 11.802], [6.993, 5.539, 17.862], [4.534, 4.456, 12.924], [9.048, 7.908, 14.094], [3.424, 6.336, 18.62], [6.512, 1.3, 14.351], [3.36, 3.437, 13.985]]}, "structure_after_r2SCAN": {"cell_angstrom": [10.5, 10.5, 30.0], "elements": "O O O Si O O O Si Si Si O O O O Si O O O O O O O O O O Si Si O O O Si Si O Si O O Si O O O Si Si Si O Si O O Si O O O O O O O O Si O Si O O Si Si O Si O Si Si O Si O O O Hf O O Hf O O Hf O O O Hf O O Hf Hf Hf O O Hf Hf O O O Hf Hf O O O O O O O Hf O Hf Hf Hf O O O O O O O Hf O O Hf O O Hf O Hf O O O Hf Hf O Hf O O O O O O O O Hf Hf O Sc O O O O O O O Ta Ta O O Sc O O O O O Ta O Ta O O O Ta Ta", "tags": "10011101101011011000001010011010111000100000101001110010001011000011011122122111111212222111221121222212211112121222111122112111111121211222212111111111111111111111111111", "positions_angstrom": [[5.484, -0.294, 14.574], [8.244, 7.063, 5.345], [1.873, 1.411, 7.164], [5.774, 4.32, 11.673], [0.884, 3.829, 18.425], [2.239, 6.526, 10.42], [1.326, 9.439, 7.433], [9.222, 7.958, 12.423], [9.769, 2.556, 9.841], [7.905, 9.722, 8.64], [3.026, 2.12, 16.701], [9.821, 8.393, 6.623], [10.407, 7.181, 11.637], [6.301, 5.672, 16.923], [4.308, 3.884, 6.554], [4.096, 9.976, 12.171], [7.589, 6.024, 9.558], [9.495, 9.501, 8.97], [7.973, 9.884, 5.43], [5.726, 4.216, 5.83], [7.394, 2.097, 5.697], [3.8, 10.243, 7.658], [2.253, 1.124, 11.509], [7.485, 3.846, 7.747], [7.824, 7.277, 11.935], [7.238, 3.66, 6.134], [0.405, 1.994, 6.914], [2.948, 3.67, 10.528], [7.387, 4.57, 11.872], [1.698, 5.361, 7.9], [5.064, 6.6, 17.39], [2.68, 9.256, 8.281], [5.53, 3.38, 10.374], [4.052, 10.093, 13.788], [8.888, 1.41, 10.592], [7.784, 0.582, 7.76], [1.443, 4.853, 6.37], [3.001, 4.612, 5.859], [3.304, 0.977, 14.256], [8.394, 4.509, 5.355], [8.338, 4.94, 8.605], [3.43, 1.327, 7.554], [1.965, 6.646, 8.839], [0.536, 7.417, 8.896], [8.119, 0.154, 11.31], [4.382, 4.26, 8.157], [9.151, 4.033, 9.658], [0.031, 8.687, 8.026], [7.431, 8.528, 7.602], [2.634, 9.761, 9.79], [5.539, 5.909, 11.265], [3.195, 8.865, 14.394], [0.649, 3.451, 6.277], [0.347, 5.81, 5.566], [7.247, 9.926, 10.104], [4.195, 2.248, 6.466], [9.213, 5.822, 5.882], [9.158, 5.789, 7.508], [7.187, 6.056, 11.132], [9.852, 1.128, 6.033], [4.242, 7.03, 16.087], [2.679, 10.077, 11.345], [8.248, 0.815, 6.206], [3.086, 7.684, 8.221], [8.273, 8.459, 6.187], [10.147, 2.132, 8.309], [1.535, 7.278, 11.706], [4.176, 3.368, 9.508], [3.798, 1.894, 9.026], [1.971, 2.716, 11.433], [2.148, 6.488, 12.933], [9.098, 9.535, 11.998], [10.238, 0.413, 22.332], [6.315, 9.25, 23.033], [8.292, 3.135, 17.169], [5.041, 2.107, 24.231], [6.514, 5.57, 22.721], [6.111, 8.842, 20.867], [10.557, 7.362, 21.854], [2.169, 2.238, 18.466], [5.636, 7.872, 18.276], [11.129, 5.226, 20.656], [7.161, 0.723, 12.507], [3.934, 7.132, 23.977], [3.183, 3.66, 19.502], [2.146, 3.783, 22.538], [6.408, 2.037, 22.69], [8.868, 0.37, 23.869], [1.477, 5.779, 22.52], [10.804, 6.68, 18.529], [8.724, 1.993, 19.718], [9.961, 0.304, 19.677], [3.694, 3.786, 23.84], [4.495, 9.087, 24.426], [10.06, 3.232, 22.101], [8.994, 8.912, 19.846], [1.076, 1.981, 22.798], [5.062, 0.027, 20.28], [7.114, 7.518, 23.522], [7.963, 5.358, 24.218], [4.9, 3.69, 22.195], [7.429, 3.756, 22.314], [3.375, 0.748, 19.291], [9.828, 8.891, 23.831], [2.24, 7.728, 23.068], [2.007, 5.659, 19.028], [10.412, 1.968, 15.843], [7.628, 8.845, 18.351], [10.168, 3.464, 20.106], [9.089, 6.992, 23.392], [5.916, 1.93, 20.575], [10.237, 2.04, 24.35], [0.976, 9.467, 20.313], [2.563, 2.116, 24.403], [2.665, 5.541, 24.282], [2.218, 0.124, 22.862], [5.388, 2.269, 15.011], [9.539, 6.763, 20.064], [7.953, 6.844, 18.672], [5.861, 5.531, 20.634], [11.326, 9.22, 22.269], [4.968, 7.16, 22.319], [6.46, -0.026, 18.85], [4.608, 0.959, 16.49], [7.252, -0.573, 24.608], [5.086, 3.759, 20.063], [8.295, 6.316, 21.692], [3.421, 9.77, 16.93], [8.896, 4.837, 19.468], [4.748, 7.22, 20.265], [2.36, 9.504, 18.786], [3.671, 8.971, 20.194], [9.0, 3.684, 23.716], [8.767, 0.261, 17.987], [7.531, 0.309, 22.304], [2.875, 6.338, 20.733], [10.348, 4.477, 14.325], [7.762, 2.122, 24.199], [10.393, 5.416, 23.728], [4.918, 0.311, 22.355], [5.119, 5.398, 24.24], [9.983, 7.239, 15.844], [3.794, 0.506, 24.001], [5.26, 2.062, 18.059], [1.694, 5.11, 14.135], [8.624, 0.051, 14.806], [6.726, 3.738, 18.829], [6.805, 0.936, 16.494], [3.209, 4.301, 15.173], [0.503, 2.856, 10.836], [8.734, 8.521, 16.724], [9.098, 5.356, 16.417], [7.171, 1.804, 18.251], [9.363, 3.407, 15.46], [1.439, 6.542, 15.659], [2.184, 3.27, 12.962], [9.974, -0.015, 16.343], [2.516, 7.645, 18.006], [0.866, 0.426, 18.144], [8.006, 2.702, 14.403], [0.908, 1.82, 20.36], [0.776, 8.921, 16.112], [2.626, 8.074, 16.016], [1.748, 8.893, 11.92], [7.822, 5.048, 17.878], [4.908, 3.738, 12.878], [9.46, 7.682, 14.016], [4.209, 5.802, 18.543], [7.123, 0.969, 14.427], [3.806, 2.922, 14.178]]}, "run_times": ["melt and quench of 2 cells with the learned potential PET-MAD, 64 runs (170 atoms): 2,195 to 5,505 s each on 4 vCPUs (AMD EPYC, Intel Xeon).", "r²SCAN relaxation, 126 runs (170 atoms): 146 to 971 s each on 16 vCPUs (AMD EPYC, Intel Xeon).", "HSE06 single point, 4 runs (170 atoms): 446 to 531 s each on 16 vCPUs (AMD EPYC)."]}